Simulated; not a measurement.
{"case": "Mn in place of Al or Ga at the interface of AlAs on GaAs(001)", "method": "The results below are calculated by density functional theory, and not measured. Each follows the name of its functional. The learned potential PET-MAD relaxed 72 starting structures. From its lowest and displacements of the best, r²SCAN in our DFT code (PAW, 500 eV, Gaussian smearing of 0.1 eV) relaxed 18 to 0.02 eV/Å on a shifted 3×3 k-mesh, and gave the listed sites' values on 7×7. The cell keeps the clean superlattice's size. HSE06, also in our DFT code, ran on the whole cell at r²SCAN's structures. Its value is its difference from r²SCAN on 2×2, added to r²SCAN's. Taking that on 2×2 with another shift instead moves the energies and shifts that are given by up to 0.02 eV. Band edges are the bulk crystal's in the same functional, placed in the cell by the potential at its atoms. A site has spin only where a moment is given, but HSE06 also allows it on the others that have no wide gap. Nothing has spin–orbit coupling.", "check_against_measurements": "Eight partition energies, of B, P and As between Si or Ge and SiGe and of Be and Zn at junctions on GaAs and InP, were compared with values worked out from measured concentrations, after scaling to the measured alloy where that differed. r²SCAN had the preferred side right in all eight and missed them by 0.05 eV (root mean square), and HSE06 by 0.07 eV, against 0.12 eV for guessing no preference. Arsenic was tested only against Ge, and the values on Si are means over two ordered alloys, of which that with 25% Ge gave P no preference. No measurement tested the segregation energies to the interface itself, the shifts, the offsets, any interstitial, any other dopant or host, or any other sort of junction.", "numerical_checks": "In 13 cases at such junctions, r²SCAN single points in VASP came within 0.02 eV of our DFT code's for one segregation energy each and any shift, and a finer k-mesh moved those by up to 0.02 eV. A longer search found no lower site for that energy. In eight more, with Li, Na, Cu, Br, Tl, Pb, Sc and Cd, r²SCAN in VASP came within 0.03 eV.", "limits": "This is one ordered interface at 0 K, with one dopant atom in each cell. It has no steps, dislocations, vacancies, clusters or second phases, which can dominate a real sample, and nothing tests whether so much of the dopant would dissolve.", "interface": "Calculated figures here are r²SCAN's, unless another method is named. The cell is a coherent (001) superlattice of 28 Å of GaAs and 28 Å of AlAs, in the zinc-blende structure, at r²SCAN's lattice constant of GaAs (a = 5.667 Å). The AlAs is compressed by 0.2% in the plane. The two crystals share a plane of As at each interface, which is counted with the crystal below it. The atoms and the period were relaxed in r²SCAN from the ideal lattice's sites. No intermixed or stepped interface was tried, and there are no dislocations.", "definitions": "The segregation energy is that of the cell with Mn on the lowest site found at the interface, less that with it on the lowest found in one side's interior, both in place of Al or Ga. It is negative where the dopant prefers the interface, which reaches from about 4.5 Å under the boundary to 3.6 Å over it. The boundary is the height at which GaAs, below, meets AlAs. The energies in sites count from that lowest site at the interface. Every cell is neutral and has one dopant, so in an interior too the dopants form a sheet. Its carriers can pass to the other side, 1 to 2 nm away, so that reference isn't a bulk crystal's at a set Fermi level. The shift is the rise that the dopant gives to the bands of AlAs against those of GaAs, from the electrostatic potential at each side's deep atoms, followed along its slope to the boundary. Only one of the cell's two interfaces is doped. An offset is the edge of AlAs less that of GaAs. Sites that replace different atoms are compared at the chemical potentials that the crystals GaAs and AlAs set. It wasn't tried in place of As or as an interstitial, where it may lie lower.", "warnings": ["There is no value at a lower density, so how far the results are from a lone dopant's is untested."], "dopant_density_in_1e14_per_cm2": 1.56, "segregation_energy_eV": {"from the interior of GaAs": {"r2SCAN": 0.03, "HSE06": 0.03}, "from the interior of AlAs": {"r2SCAN": -0.09, "HSE06": -0.09}}, "band_offset_shift_eV": {"r2SCAN": null, "HSE06": null}, "lowest_site_at_the_interface": {"relaxed_in": "r2SCAN", "place": "the fourth atomic layer of GaAs", "sort": "in place of Ga", "height_over_the_boundary_A": -4.3, "neighbours": "4 As at 2.47 to 2.48 Å", "replaces_atom": 65, "moment_muB": {"r2SCAN": 4.0}}, "partition_energy_eV": {"inside AlAs less inside GaAs": {"r2SCAN": 0.12, "HSE06": 0.11}}, "band_offsets_eV": {"r2SCAN": {"clean": {"valence": -0.5, "conduction": 0.34}}, "HSE06": {"clean": {"valence": -0.5, "conduction": 0.22}}}, "sites": [{"relaxed_in": "r2SCAN", "place": "the interior of GaAs", "sort": "in place of Ga", "height_over_the_boundary_A": -15.6, "neighbours": "4 As at 2.48 Å", "replaces_atom": 33, "moment_muB": {"r2SCAN": 4.0}, "counts_as_the_interface": false, "energy_eV": {"r2SCAN": -0.03, "HSE06": -0.03}}, {"relaxed_in": "r2SCAN", "place": "the eighth atomic layer of GaAs", "sort": "in place of Ga", "height_over_the_boundary_A": -9.9, "neighbours": "4 As at 2.48 Å", "replaces_atom": 49, "moment_muB": {"r2SCAN": 4.0}, "counts_as_the_interface": false, "energy_eV": {"r2SCAN": -0.02}}, {"relaxed_in": "r2SCAN", "place": "the fourth atomic layer of GaAs", "sort": "in place of Ga", "height_over_the_boundary_A": -4.3, "neighbours": "4 As at 2.47 to 2.48 Å", "replaces_atom": 65, "moment_muB": {"r2SCAN": 4.0}, "counts_as_the_interface": true, "energy_eV": {"r2SCAN": 0.0, "HSE06": 0.0}, "band_offset_shift_eV": {"r2SCAN": null, "HSE06": null}}, {"relaxed_in": "r2SCAN", "place": "the second atomic layer of GaAs", "sort": "in place of Ga", "height_over_the_boundary_A": -1.4, "neighbours": "4 As at 2.48 to 2.49 Å", "replaces_atom": 73, "moment_muB": {"r2SCAN": 4.0}, "counts_as_the_interface": true, "energy_eV": {"r2SCAN": 0.01, "HSE06": 0.02}, "band_offset_shift_eV": {"r2SCAN": null, "HSE06": null}}, {"relaxed_in": "r2SCAN", "place": "the first atomic layer of AlAs", "sort": "in place of Al", "height_over_the_boundary_A": 1.4, "neighbours": "4 As at 2.48 to 2.49 Å", "replaces_atom": 81, "moment_muB": {"r2SCAN": 4.0}, "counts_as_the_interface": true, "energy_eV": {"r2SCAN": 0.03}, "band_offset_shift_eV": {"r2SCAN": null}}, {"relaxed_in": "r2SCAN", "place": "the interior of AlAs", "sort": "in place of Al", "height_over_the_boundary_A": 12.8, "neighbours": "4 As at 2.49 to 2.50 Å", "replaces_atom": 113, "moment_muB": {"r2SCAN": 4.1}, "counts_as_the_interface": false, "energy_eV": {"r2SCAN": 0.09, "HSE06": 0.09}}], "change_in_an_electrons_potential_energy": {"about": "In r²SCAN, with the dopant on that lowest site: the median over the other atoms in slices of 4 Å, against the deep atoms of GaAs.", "height_over_the_boundary_A": [-25, -22, -18, -14, -10, -6, -2, 1, 6, 10, 14, 18, 22, 26, 28], "eV": [-0.01, -0.02, -0.02, -0.01, 0.03, 0.09, 0.13, 0.09, 0.07, 0.05, 0.04, 0.03, 0.01, 0.0, 0.0]}, "why_null": ["For r²SCAN's shift, HSE06's shift and a shift in sites: the doped cell has a partly filled band or bent bands, so that the shift depends on where it's read."], "structures": {"about": "Cartesian positions in Å, both relaxed in r²SCAN. The doped one has the lowest site at the interface, and began from PET-MAD's relaxed structure. Atoms count from 1.", "cell": [[8.0147, 0.0, 0.0], [0.0, 8.0147, 0.0], [0.0, 0.0, 56.7718]], "boundary_z": 27.62, "clean": ["Ga -0.001 -0.002 0.704", "Ga -0.001 4.006 0.704", "Ga 4.006 -0.002 0.704", "Ga 4.007 4.006 0.704", "As 2.003 -0.002 2.121", "As 2.003 4.005 2.121", "As 6.010 -0.002 2.120", "As 6.010 4.005 2.121", "Ga 2.002 2.001 3.537", "Ga 2.002 6.009 3.536", "Ga 6.009 2.002 3.537", "Ga 6.010 6.009 3.536", "As -0.002 2.002 4.952", "As -0.002 6.009 4.953", "As 4.005 2.003 4.953", "As 4.006 6.010 4.952", "Ga -0.002 -0.002 6.369", "Ga -0.003 4.005 6.369", "Ga 4.004 -0.001 6.369", "Ga 4.004 4.007 6.369", "As 2.001 0.000 7.786", "As 2.001 4.007 7.786", "As 6.008 0.000 7.785", "As 6.008 4.008 7.785", "Ga 1.999 2.004 9.203", "Ga 2.000 6.011 9.202", "Ga 6.006 2.004 9.202", "Ga 6.007 6.011 9.202", "As -0.005 2.006 10.618", "As -0.004 6.013 10.618", "As 4.003 2.006 10.619", "As 4.004 6.014 10.618", "Ga -0.006 0.002 12.034", "Ga -0.006 4.010 12.035", "Ga 4.001 0.003 12.035", "Ga 4.001 4.011 12.035", "As 1.997 0.006 13.452", "As 1.998 4.013 13.452", "As 6.005 0.006 13.451", "As 6.005 4.013 13.451", "Ga 1.996 2.009 14.869", "Ga 1.997 6.017 14.868", "Ga 6.003 2.010 14.867", "Ga 6.005 6.017 14.868", "As -0.009 2.012 16.284", "As -0.007 6.018 16.284", "As 4.000 2.010 16.284", "As 4.001 6.019 16.284", "Ga -0.007 0.007 17.700", "Ga -0.007 4.015 17.701", "Ga 4.000 0.007 17.702", "Ga 4.000 4.014 17.700", "As 1.996 0.008 19.118", "As 1.997 4.015 19.118", "As 6.005 0.008 19.117", "As 6.003 4.016 19.117", "Ga 1.999 2.011 20.534", "Ga 1.999 6.019 20.534", "Ga 6.005 2.012 20.533", "Ga 6.006 6.020 20.534", "As -0.005 2.010 21.950", "As -0.005 6.018 21.950", "As 4.003 2.010 21.950", "As 4.003 6.017 21.951", "Ga -0.002 0.006 23.367", "Ga -0.002 4.014 23.366", "Ga 4.005 0.006 23.367", "Ga 4.005 4.013 23.367", "As 2.002 0.004 24.782", "As 2.001 4.011 24.782", "As 6.009 0.003 24.782", "As 6.009 4.012 24.782", "Ga 2.006 2.007 26.199", "Ga 2.006 6.014 26.198", "Ga 6.014 2.007 26.198", "Ga 6.013 6.014 26.199", "As 0.002 2.005 27.621", "As 0.003 6.012 27.620", "As 4.010 2.005 27.621", "As 4.009 6.013 27.621", "Al 0.005 0.001 29.037", "Al 0.005 4.009 29.037", "Al 4.012 0.001 29.038", "Al 4.012 4.008 29.037", "As 2.008 -0.002 30.459", "As 2.008 4.005 30.459", "As 6.016 -0.002 30.459", "As 6.016 4.006 30.459", "Al 2.010 2.001 31.881", "Al 2.010 6.008 31.881", "Al 6.017 2.002 31.881", "Al 6.017 6.009 31.881", "As 0.006 2.000 33.304", "As 0.006 6.007 33.303", "As 4.014 1.999 33.304", "As 4.014 6.007 33.304", "Al 0.007 -0.004 34.725", "Al 0.006 4.004 34.726", "Al 4.014 -0.004 34.726", "Al 4.013 4.003 34.726", "As 2.010 -0.005 36.148", "As 2.010 4.002 36.148", "As 6.018 -0.005 36.148", "As 6.017 4.002 36.148", "Al 2.009 1.999 37.570", "Al 2.009 6.006 37.570", "Al 6.017 1.998 37.570", "Al 6.016 6.006 37.570", "As 0.005 1.999 38.992", "As 0.005 6.006 38.992", "As 4.013 1.999 38.992", "As 4.012 6.006 38.992", "Al 0.003 -0.005 40.415", "Al 0.003 4.003 40.414", "Al 4.011 -0.005 40.414", "Al 4.011 4.002 40.414", "As 2.007 -0.004 41.837", "As 2.007 4.003 41.836", "As 6.014 -0.004 41.837", "As 6.014 4.003 41.836", "Al 2.005 1.999 43.259", "Al 2.005 6.006 43.259", "Al 6.012 2.000 43.259", "Al 6.012 6.007 43.259", "As 0.001 2.001 44.681", "As 0.001 6.008 44.681", "As 4.009 2.000 44.681", "As 4.009 6.008 44.681", "Al -0.001 -0.003 46.103", "Al -0.001 4.005 46.103", "Al 4.007 -0.003 46.103", "Al 4.007 4.004 46.103", "As 2.002 -0.001 47.525", "As 2.003 4.005 47.525", "As 6.011 -0.002 47.526", "As 6.010 4.006 47.525", "Al 2.002 2.002 48.948", "Al 2.002 6.009 48.947", "Al 6.009 2.002 48.948", "Al 6.010 6.010 48.948", "As -0.002 2.003 50.370", "As -0.001 6.010 50.370", "As 4.006 2.003 50.370", "As 4.006 6.010 50.370", "Al -0.001 -0.001 51.793", "Al -0.001 4.007 51.792", "Al 4.006 -0.001 51.792", "Al 4.006 4.007 51.792", "As 2.002 -0.001 53.215", "As 2.002 4.007 53.215", "As 6.009 -0.001 53.215", "As 6.010 4.006 53.215", "Al 2.002 2.003 54.637", "Al 2.002 6.010 54.637", "Al 6.010 2.003 54.637", "Al 6.010 6.010 54.637", "As -0.002 2.002 56.054", "As -0.001 6.009 56.054", "As 4.006 2.002 56.054", "As 4.006 6.010 56.054"], "doped": ["Ga 0.002 -0.001 0.684", "Ga 0.002 4.006 0.684", "Ga 4.009 -0.001 0.684", "Ga 4.009 4.007 0.684", "As 2.005 -0.001 2.100", "As 2.005 4.006 2.100", "As 6.013 -0.001 2.100", "As 6.013 4.006 2.100", "Ga 2.005 2.002 3.515", "Ga 2.005 6.010 3.515", "Ga 6.012 2.002 3.515", "Ga 6.012 6.010 3.515", "As 0.001 2.002 4.932", "As 0.001 6.009 4.932", "As 4.008 2.002 4.931", "As 4.008 6.009 4.931", "Ga 0.001 -0.002 6.348", "Ga 0.001 4.005 6.347", "Ga 4.008 -0.002 6.347", "Ga 4.008 4.005 6.347", "As 2.005 -0.002 7.764", "As 2.005 4.005 7.764", "As 6.012 -0.002 7.764", "As 6.012 4.005 7.764", "Ga 2.004 2.002 9.180", "Ga 2.005 6.008 9.180", "Ga 6.011 2.002 9.180", "Ga 6.011 6.008 9.180", "As 0.000 2.002 10.596", "As 0.000 6.008 10.596", "As 4.008 2.002 10.597", "As 4.008 6.008 10.597", "Ga 0.000 -0.002 12.010", "Ga 0.000 4.005 12.014", "Ga 4.008 -0.002 12.013", "Ga 4.008 4.005 12.015", "As 2.002 -0.002 13.426", "As 2.003 4.006 13.431", "As 6.013 -0.002 13.427", "As 6.012 4.006 13.431", "Ga 2.002 2.000 14.845", "Ga 2.002 6.011 14.846", "Ga 6.014 2.000 14.845", "Ga 6.014 6.011 14.846", "As 0.001 2.000 16.263", "As 0.000 6.013 16.264", "As 4.008 1.996 16.255", "As 4.007 6.016 16.255", "Ga 0.001 -0.001 17.688", "Ga 0.001 4.006 17.680", "Ga 4.009 -0.001 17.685", "Ga 4.008 4.006 17.658", "As 2.006 0.000 19.102", "As 2.016 4.006 19.077", "As 6.011 0.000 19.102", "As 6.000 4.008 19.075", "Ga 2.005 2.015 20.514", "Ga 2.006 5.998 20.512", "Ga 6.011 2.017 20.511", "Ga 6.012 5.998 20.512", "As -0.001 2.013 21.910", "As 0.002 6.005 21.909", "As 4.009 2.003 21.939", "As 4.009 6.014 21.939", "Mn 0.003 0.001 23.356", "Ga 0.003 4.010 23.352", "Ga 4.009 0.001 23.373", "Ga 4.010 4.009 23.360", "As 2.011 0.001 24.803", "As 2.006 4.009 24.779", "As 6.008 0.005 24.802", "As 6.014 4.011 24.778", "Ga 2.020 2.003 26.208", "Ga 2.021 6.014 26.207", "Ga 6.001 2.006 26.207", "Ga 6.004 6.017 26.206", "As 0.003 2.008 27.620", "As 0.004 6.013 27.620", "As 4.011 2.018 27.646", "As 4.012 6.003 27.645", "Al 0.005 0.003 29.036", "Al 0.005 4.011 29.038", "Al 4.012 0.003 29.045", "Al 4.013 4.011 29.066", "As 2.006 0.004 30.464", "As 2.002 4.012 30.472", "As 6.018 0.003 30.464", "As 6.023 4.011 30.473", "Al 2.007 2.006 31.888", "Al 2.007 6.017 31.888", "Al 6.019 2.005 31.888", "Al 6.019 6.017 31.888", "As 0.006 2.006 33.312", "As 0.006 6.017 33.312", "As 4.013 2.007 33.307", "As 4.013 6.016 33.307", "Al 0.006 0.004 34.733", "Al 0.006 4.012 34.730", "Al 4.013 0.004 34.729", "Al 4.013 4.012 34.727", "As 2.010 0.004 36.152", "As 2.010 4.012 36.150", "As 6.016 0.004 36.152", "As 6.016 4.012 36.150", "Al 2.010 2.008 37.571", "Al 2.010 6.015 37.571", "Al 6.016 2.008 37.571", "Al 6.016 6.015 37.571", "As 0.005 2.008 38.992", "As 0.005 6.015 38.992", "As 4.013 2.008 38.993", "As 4.013 6.015 38.993", "Al 0.005 0.004 40.412", "Al 0.005 4.011 40.412", "Al 4.012 0.004 40.412", "Al 4.012 4.011 40.413", "As 2.008 0.003 41.833", "As 2.008 4.011 41.833", "As 6.016 0.003 41.833", "As 6.016 4.011 41.833", "Al 2.008 2.007 43.253", "Al 2.008 6.014 43.253", "Al 6.016 2.007 43.253", "Al 6.016 6.014 43.253", "As 0.004 2.006 44.674", "As 0.004 6.014 44.674", "As 4.012 2.006 44.674", "As 4.012 6.014 44.674", "Al 0.004 0.003 46.094", "Al 0.004 4.010 46.094", "Al 4.011 0.003 46.094", "Al 4.011 4.010 46.094", "As 2.008 0.002 47.515", "As 2.008 4.009 47.515", "As 6.015 0.002 47.515", "As 6.015 4.009 47.515", "Al 2.007 2.006 48.935", "Al 2.007 6.013 48.935", "Al 6.014 2.006 48.935", "Al 6.014 6.013 48.935", "As 0.003 2.005 50.357", "As 0.003 6.012 50.356", "As 4.011 2.005 50.357", "As 4.011 6.012 50.357", "Al 0.003 0.001 51.777", "Al 0.003 4.009 51.777", "Al 4.010 0.001 51.777", "Al 4.010 4.008 51.777", "As 2.006 0.000 53.198", "As 2.006 4.008 53.198", "As 6.014 0.000 53.198", "As 6.014 4.008 53.198", "Al 2.006 2.004 54.618", "Al 2.006 6.011 54.618", "Al 6.013 2.004 54.618", "Al 6.013 6.011 54.618", "As 0.002 2.003 56.035", "As 0.002 6.010 56.035", "As 4.010 2.003 56.035", "As 4.010 6.010 56.035"]}, "run_times": ["r²SCAN relaxation in our DFT code (160 atoms): 205 s on 16 vCPUs (AMD EPYC).", "search of the dopant's sites with the learned potential PET-MAD (160 atoms): 244 s on 16 vCPUs (AMD EPYC).", "r²SCAN relaxation in our DFT code, 18 runs (160 atoms): 338 to 803 s each on 32 vCPUs (AMD EPYC).", "r²SCAN single point in our DFT code, 12 runs (2 to 160 atoms): 5 to 222 s each on 16 vCPUs (AMD EPYC, Intel Xeon).", "r²SCAN single point in our DFT code, 6 runs (160 atoms): 425 to 604 s each on 60 vCPUs (AMD EPYC, Intel Xeon).", "r²SCAN single point in our DFT code (160 atoms): 349 s on 32 vCPUs (AMD EPYC).", "HSE06 single point in our DFT code, 9 runs (160 atoms): 223 to 833 s each on 60 vCPUs (Intel Xeon).", "HSE06 single point in our DFT code (160 atoms): 149 s on 32 vCPUs (AMD EPYC).", "run in our DFT code that needed a larger machine, 2 runs (160 atoms): 359 to 637 s each on 60 vCPUs (AMD EPYC, Intel Xeon).", "HSE06 single point in our DFT code, 2 runs (2 atoms): 8 to 9 s each on 16 vCPUs (AMD EPYC).", "r²SCAN band edges of a bulk crystal in our DFT code, 4 runs (2 atoms): 2 to 7 s each on 16 vCPUs (AMD EPYC).", "HSE06 band edges of a bulk crystal in our DFT code, 2 runs (2 atoms): 8 to 9 s each on 16 vCPUs (AMD EPYC)."]}